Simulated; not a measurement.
{"formula": "Ag6HgF8", "space_group": "R-3", "property": "Bader charges", "method": {"name": "r²SCAN, with Bader's analysis of the density", "program": "our DFT code", "known_error": "In our tests on over 100 crystals, our DFT code's and VASP's mean charges of an element differed by 0.01 e in the median, and by about 0.3 e at most, in perchlorates, where our DFT code's match a calculation with all the electrons."}, "notes": ["A Bader charge is not an oxidation state: in a salt it's usually smaller, and in an alloy it also counts how the atoms share the space.", "Our own script averages the atoms' charges, and gives any maximum of the density on a bond between two like atoms of a non-metal or metalloid to those atoms.", "The values leave out spin–orbit coupling.", "The remaining notes are on the crystal's structure and ground state.", "r²SCAN puts Cu's and Ag's filled d levels too high, so such a compound's gap is typically 1 to 2 eV too narrow, and can close."], "structure": {"cell": {"a": 9.844, "c": 7.867}, "sites": [["Ag", "18f", 0.015, 0.2332, 0.6511], ["Hg", "3a", 0, 0, 0], ["F", "6c", 0, 0, 0.3254], ["F", "18f", 0.0487, 0.2441, 0.1152]], "relaxed_in": "r²SCAN", "starting_structure": "a calculated one from the Alexandria database"}, "values": {"mean_charges_e": {"Ag": 0.74, "Hg": 1.32, "F": -0.72}, "mean_basin_volumes_Å3": {"Ag": 18.2, "Hg": 16.6, "F": 11.8}}, "ground_state": {"method": "r²SCAN", "program": "our DFT code", "energy_above_hull_meV_per_atom": 52, "magnetic_order": "none"}, "run_times": {"this_property": ["Our DFT code, r²SCAN single point with Bader charges (15 atoms, 176 k-points): 28 s on 4 vCPUs (Intel Xeon)."]}}